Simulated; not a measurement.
{"formula": "Nb3Al2N", "space_group": "P4_132", "property": "electron–phonon coupling and superconductivity", "method": {"name": "An attempt at harmonic phonons and their coupling to the electrons by linear response in r²SCAN, without spin–orbit coupling, and then at the isotropic Eliashberg equations, with an assumed μ* of 0.13, the conventional value (arXiv:cond-mat/9604124), which we take at the phonons' root mean square energy", "program": "dft"}, "notes": ["The DFT code relaxed the crystal again in r²SCAN, where its volume is the same. Linear response gave its harmonic phonons and their coupling to the electrons, on a mesh that stands for a supercell 12 Å wide. The electrons' smearing of 0.4 eV, with which the phonons were calculated, can hide a weak charge-density wave. For the sums over the Fermi surface, the phonons and their coupling were interpolated onto a much denser mesh."], "caution": "Some of these results are doubtful; see the notes after them.", "values": {"electron_phonon_coupling_lambda": null, "superconducting_temperature_K": null}, "structure": {"cell": {"a": 7.036}, "sites": [["Nb", "12d", 0.125, 0.2051, 0.4551], ["Al", "8c", 0.0716, 0.0716, 0.0716], ["N", "4a", 0.375, 0.375, 0.375]], "relaxed_in": "r²SCAN", "starting_structure": "a calculated one from the Materials Project"}, "measured": ["The measured superconducting critical temperature is 1.3 K (quoted by Karki et al., arXiv:1007.0160, 2010)."], "ground_state": {"method": "r²SCAN", "program": "dft", "energy_above_hull_meV_per_atom": 0, "magnetic_order": "none"}, "notes_on_the_results": {"notes": ["No value is given. Its Fermi surface has features that are too fine for the mesh. There were 2 runs, in which the phonons' mesh, the k-points and the Fermi surface's mesh stood for supercells of the following widths. At 12, 37 and 97 Å, the Fermi surface wasn't well resolved, and λ was 0.47. At 12, 37 and 146 Å, the same happened. No larger mesh was tried, by our limits on a calculation's memory and time.", "The run's numbers follow all the same. They may be far off.", "Coupling: λ = 0.47, with 0.36 states per eV per atom at r²SCAN's Fermi level. The phonons that couple have a logarithmic mean of 23.6 meV and a root mean square of 27.8 meV, so λ⟨ω²⟩ = 364 meV². That product goes inversely as the mass of the atoms that move, so it weighs light atoms most, and compares the strength of scattering only between crystals of like masses. The highest phonon is 75.3 meV.", "Phonons under 23.5 meV give half of λ. By wavevector, the 42% of the zone that couples most strongly gives half. The three lowest of the 72 branches give 7%. By the atoms that move, Nb gives 0.36, Al gives 0.09 and N gives 0.03.", "Transition: the isotropic Eliashberg equations give 1.3 K with an assumed repulsion of μ* = 0.13 at the phonons' root mean square energy, 2.4 K with 0.10 and 0.62 K with 0.16. McMillan's formula gives 1.5 K, and Allen and Dynes's 1.5 K.", "The anisotropic equations, which let the gap vary over the Fermi surface as it can in a clean crystal, and follow the density of states away from the Fermi level, give 1.4 K. At a quarter of that temperature, the middle 90% of the states at the Fermi level have gaps of 0.19 to 0.25 meV, a spread of 29% of their mean.", "The coupling makes the electrons 1 + λ = 1.47 times as heavy, and with that their heat capacity over the temperature is γ = 7.51 mJ/(mol K²) per formula unit. The bands alone give a plasma energy of E = 1.9 eV and a Fermi speed of v = 0.23 × 10⁶ m/s, in the mean over directions. Without defects, the London penetration depth is then ħc√(1 + λ)/E = 128 nm. Mitrović's fit gives a superconducting gap of Δ = 0.201 meV for the isotropic transition, and so a coherence length of ħv/(πΔ(1 + λ)) = 164 nm.", "With an eighth of the points on the mesh for the Fermi surface, λ comes out within 1%, and the transition within 0.1 K. The density of states on the mesh for the Fermi surface is 26% above the converged one, so λ is probably about as much too high. The figure that is given for the states at the Fermi level is the converged one, and not the mesh's. These numbers are from the run at 12, 37 and 146 Å. At q = (0.5, 0, 0) and q = (0.5, 0.5, 0.5) in the reciprocal axes of the cell that is given, where a distortion would double the primitive cell, the phonons are merely interpolated, so an instability there could be missed."], "on_the_method": {"known_error": "In our tests on 39 superconductors it gave 0.3 to 5.5 times the measured transition temperature, and typically 1.3 times, on 20 its λ was typically 1.5 times the value inferred from experiment, and a few metals that hardly superconduct, or don't, got transitions of up to 12 K. Those runs had passed the checks that this one failed."}}, "run_times": {"this_property": ["r²SCAN single point, 2 runs (24 atoms): 20 s (256 k-points) and 29 s (32 k-points) on 4 vCPUs.", "r²SCAN relaxation (24 atoms, 108 k-points, 3 steps): 15 s on 4 vCPUs (AMD EPYC 9R45).", "r²SCAN DFPT electron–phonon coupling with its ground state, Boltzmann resistivity and Eliashberg equations, 2 runs (24 atoms, 108 k-points, 4-point q-mesh): 56 min (6,912-point fine k- and q-mesh) and 60 min (2,048-point fine k- and q-mesh) on 60 vCPUs (Intel Xeon).", "Together these used 117 vCPU-hours."]}}